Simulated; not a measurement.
{"series": "Core levels after adsorption of HCOOH on the bare nonpolar faces of hexagonal semiconductors", "what_changes": "the compound", "about": "These values are gathered from the members' own records, and the series may have further members that aren't given here. A pair of members is compared in the methods that have both. The methods disagree on it if two put it in opposite orders, each by more than any stated margin, and it's otherwise too close to tell if one is within that margin. Signs are counted likewise. A percentage is null where the mean size is within the margin. Agreement between methods doesn't show that they're right.", "quantities": [{"quantity": "O 1s binding energy from the clean face's vacuum level, in eV", "methods_and_checks": ["Plane-wave PAW DFT in VASP 6.6.1, as the difference of total energies with and without a core hole, corrected on a surface for the hole's periodic images. Each functional takes the same structure, which r²SCAN+rVV10 in our DFT code relaxed, mostly from a learned potential's proposal. Each element's binding energies are tied to one measured line, so the functionals' agreement on their size shows little, and it's their changes between members that test them. The runs have a frozen core, and on our test molecules r²SCAN's 2p shifts of Al, Si, P and S were on average 6 to 7% larger than all-electron PySCF's, by up to 0.6 eV, and some metals' were off by as large a share or more. A small shift whose initial- and final-state parts nearly cancel can be off by a larger one. A member with unlike atoms of an element gives the sort that its note names. Unless the quantity names an element, that atom can be of another element from one member to the next, as the one that binds comes first. Outside metals each face has its own zero, its vacuum level, so a change of binding energy between faces includes that of their potentials, and spectra wouldn't show it as it stands. Members can differ in their site and coverage, and their own records have the known errors."], "members": [{"member": "bare AlN(10-10)", "note": "1s of O in HCOOH, bonded to C, and to Al of the surface; its sort is unchecked against measurements", "r²SCAN": 535.43, "HSE06": 535.37, "PBEsol": 535.57}, {"member": "bare GaN(10-10)", "note": "1s of O in HCOOH, bonded to C, and to Ga of the surface; its sort is unchecked against measurements", "r²SCAN": 535.37, "HSE06": 535.29, "PBEsol": 535.54}, {"member": "bare wurtzite ZnO(10-10)", "note": "1s of O in HCOOH, bonded to C, and to Zn of the surface", "r²SCAN": 536.1, "HSE06": 536.0, "PBEsol": 536.19}], "agreement": {"margin": 0.1, "all methods": {"on_each_member's_sign": {"agree": 3, "disagree": 0}, "on_each_pair's_order": {"agree": 2, "disagree": 0, "too_close_to_tell": 1}}, "HSE06 against r²SCAN": {"on_each_member's_sign": {"agree": 3, "disagree": 0}, "on_each_pair's_order": {"agree": 2, "disagree": 0, "too_close_to_tell": 1}, "mean_difference": -0.08, "mean_absolute_difference_as_percent_of_the_mean_size": 0.0, "mean_absolute_difference_in_changes_between_members_as_percent_of_their_mean_size": 5.5}, "PBEsol against r²SCAN": {"on_each_member's_sign": {"agree": 3, "disagree": 0}, "on_each_pair's_order": {"agree": 2, "disagree": 0, "too_close_to_tell": 1}, "mean_difference": 0.133, "mean_absolute_difference_as_percent_of_the_mean_size": 0.0, "mean_absolute_difference_in_changes_between_members_as_percent_of_their_mean_size": 11.0}}}, {"quantity": "shift from free HCOOH's O bonded to C, in eV", "methods_and_checks": ["Plane-wave PAW DFT in VASP 6.6.1, as the difference of total energies with and without a core hole, corrected on a surface for the hole's periodic images. Each functional takes the same structure, which r²SCAN+rVV10 in our DFT code relaxed, mostly from a learned potential's proposal. Each element's binding energies are tied to one measured line, so the functionals' agreement on their size shows little, and it's their changes between members that test them. The runs have a frozen core, and on our test molecules r²SCAN's 2p shifts of Al, Si, P and S were on average 6 to 7% larger than all-electron PySCF's, by up to 0.6 eV, and some metals' were off by as large a share or more. A small shift whose initial- and final-state parts nearly cancel can be off by a larger one. A member with unlike atoms of an element gives the sort that its note names. Unless the quantity names an element, that atom can be of another element from one member to the next, as the one that binds comes first. Outside metals each face has its own zero, its vacuum level, so a change of binding energy between faces includes that of their potentials, and spectra wouldn't show it as it stands. Members can differ in their site and coverage, and their own records have the known errors."], "members": [{"member": "bare AlN(10-10)", "note": "1s of O in HCOOH, bonded to C, and to Al of the surface; counted from free HCOOH's O bonded to C; its sort is unchecked against measurements", "PBEsol": -3.39}, {"member": "bare GaN(10-10)", "note": "1s of O in HCOOH, bonded to C, and to Ga of the surface; counted from free HCOOH's O bonded to C; its sort is unchecked against measurements", "HSE06": -3.58, "PBEsol": -3.42}, {"member": "bare wurtzite ZnO(10-10)", "note": "1s of O in HCOOH, bonded to C, and to Zn of the surface; counted from free HCOOH's O bonded to C", "r²SCAN": -2.78, "HSE06": -2.88, "PBEsol": -2.77}]}, {"quantity": "C 1s binding energy from the clean face's vacuum level, in eV", "methods_and_checks": ["Plane-wave PAW DFT in VASP 6.6.1, as the difference of total energies with and without a core hole, corrected on a surface for the hole's periodic images. Each functional takes the same structure, which r²SCAN+rVV10 in our DFT code relaxed, mostly from a learned potential's proposal. Each element's binding energies are tied to one measured line, so the functionals' agreement on their size shows little, and it's their changes between members that test them. The runs have a frozen core, and on our test molecules r²SCAN's 2p shifts of Al, Si, P and S were on average 6 to 7% larger than all-electron PySCF's, by up to 0.6 eV, and some metals' were off by as large a share or more. A small shift whose initial- and final-state parts nearly cancel can be off by a larger one. A member with unlike atoms of an element gives the sort that its note names. Unless the quantity names an element, that atom can be of another element from one member to the next, as the one that binds comes first. Outside metals each face has its own zero, its vacuum level, so a change of binding energy between faces includes that of their potentials, and spectra wouldn't show it as it stands. Members can differ in their site and coverage, and their own records have the known errors."], "members": [{"member": "bare AlN(10-10)", "note": "1s of C in HCOOH, bonded to H and 2 O, and to N of the surface; its sort is unchecked against measurements", "r²SCAN": 292.62, "HSE06": 292.67, "PBEsol": 292.6}, {"member": "bare GaN(10-10)", "note": "1s of C in HCOOH, bonded to H and 2 O, and to N of the surface; its sort is unchecked against measurements", "r²SCAN": 292.6, "HSE06": 292.64, "PBEsol": 292.58}, {"member": "bare wurtzite ZnO(10-10)", "note": "1s of C in HCOOH, bonded to H and 2 O, and to O of the surface", "r²SCAN": 293.92, "HSE06": 294.07, "PBEsol": 293.78}], "agreement": {"margin": 0.1, "all methods": {"on_each_member's_sign": {"agree": 3, "disagree": 0}, "on_each_pair's_order": {"agree": 2, "disagree": 0, "too_close_to_tell": 1}}, "HSE06 against r²SCAN": {"on_each_member's_sign": {"agree": 3, "disagree": 0}, "on_each_pair's_order": {"agree": 2, "disagree": 0, "too_close_to_tell": 1}, "mean_difference": 0.08, "mean_absolute_difference_as_percent_of_the_mean_size": 0.0, "mean_absolute_difference_in_changes_between_members_as_percent_of_their_mean_size": 8.3}, "PBEsol against r²SCAN": {"on_each_member's_sign": {"agree": 3, "disagree": 0}, "on_each_pair's_order": {"agree": 2, "disagree": 0, "too_close_to_tell": 1}, "mean_difference": -0.06, "mean_absolute_difference_as_percent_of_the_mean_size": 0.0, "mean_absolute_difference_in_changes_between_members_as_percent_of_their_mean_size": 9.1}}}, {"quantity": "shift from free HCOOH's C bonded to H and 2 O, in eV", "methods_and_checks": ["Plane-wave PAW DFT in VASP 6.6.1, as the difference of total energies with and without a core hole, corrected on a surface for the hole's periodic images. Each functional takes the same structure, which r²SCAN+rVV10 in our DFT code relaxed, mostly from a learned potential's proposal. Each element's binding energies are tied to one measured line, so the functionals' agreement on their size shows little, and it's their changes between members that test them. The runs have a frozen core, and on our test molecules r²SCAN's 2p shifts of Al, Si, P and S were on average 6 to 7% larger than all-electron PySCF's, by up to 0.6 eV, and some metals' were off by as large a share or more. A small shift whose initial- and final-state parts nearly cancel can be off by a larger one. A member with unlike atoms of an element gives the sort that its note names. Unless the quantity names an element, that atom can be of another element from one member to the next, as the one that binds comes first. Outside metals each face has its own zero, its vacuum level, so a change of binding energy between faces includes that of their potentials, and spectra wouldn't show it as it stands. Members can differ in their site and coverage, and their own records have the known errors."], "members": [{"member": "bare AlN(10-10)", "note": "1s of C in HCOOH, bonded to H and 2 O, and to N of the surface; counted from free HCOOH's C bonded to H and 2 O; its sort is unchecked against measurements", "r²SCAN": -3.1, "HSE06": -3.24, "PBEsol": -2.99}, {"member": "bare GaN(10-10)", "note": "1s of C in HCOOH, bonded to H and 2 O, and to N of the surface; counted from free HCOOH's C bonded to H and 2 O; its sort is unchecked against measurements", "r²SCAN": -3.13, "HSE06": -3.28, "PBEsol": -3.0}, {"member": "bare wurtzite ZnO(10-10)", "note": "1s of C in HCOOH, bonded to H and 2 O, and to O of the surface; counted from free HCOOH's C bonded to H and 2 O", "r²SCAN": -1.8, "HSE06": -1.84, "PBEsol": -1.81}], "agreement": {"margin": 0.1, "all methods": {"on_each_member's_sign": {"agree": 3, "disagree": 0}, "on_each_pair's_order": {"agree": 2, "disagree": 0, "too_close_to_tell": 1}}, "HSE06 against r²SCAN": {"on_each_member's_sign": {"agree": 3, "disagree": 0}, "on_each_pair's_order": {"agree": 2, "disagree": 0, "too_close_to_tell": 1}, "mean_difference": -0.11, "mean_absolute_difference_as_percent_of_the_mean_size": 4.1, "mean_absolute_difference_in_changes_between_members_as_percent_of_their_mean_size": 8.3}, "PBEsol against r²SCAN": {"on_each_member's_sign": {"agree": 3, "disagree": 0}, "on_each_pair's_order": {"agree": 2, "disagree": 0, "too_close_to_tell": 1}, "mean_difference": 0.0767, "mean_absolute_difference_as_percent_of_the_mean_size": 3.1, "mean_absolute_difference_in_changes_between_members_as_percent_of_their_mean_size": 10.5}}}, {"quantity": "shift from free HCOOH's O bonded to H and C, in eV", "methods_and_checks": ["Plane-wave PAW DFT in VASP 6.6.1, as the difference of total energies with and without a core hole, corrected on a surface for the hole's periodic images. Each functional takes the same structure, which r²SCAN+rVV10 in our DFT code relaxed, mostly from a learned potential's proposal. Each element's binding energies are tied to one measured line, so the functionals' agreement on their size shows little, and it's their changes between members that test them. The runs have a frozen core, and on our test molecules r²SCAN's 2p shifts of Al, Si, P and S were on average 6 to 7% larger than all-electron PySCF's, by up to 0.6 eV, and some metals' were off by as large a share or more. A small shift whose initial- and final-state parts nearly cancel can be off by a larger one. A member with unlike atoms of an element gives the sort that its note names. Unless the quantity names an element, that atom can be of another element from one member to the next, as the one that binds comes first. Outside metals each face has its own zero, its vacuum level, so a change of binding energy between faces includes that of their potentials, and spectra wouldn't show it as it stands. Members can differ in their site and coverage, and their own records have the known errors."], "members": [{"member": "bare AlN(10-10)", "note": "1s of O in HCOOH, bonded to H and C; counted from free HCOOH's O bonded to H and C; its sort is unchecked against measurements", "r²SCAN": -3.98, "HSE06": -4.01, "PBEsol": -3.93}, {"member": "bare GaN(10-10)", "note": "1s of O in HCOOH, bonded to H and C; counted from free HCOOH's O bonded to H and C; its sort is unchecked against measurements", "r²SCAN": -3.89, "HSE06": -3.93, "PBEsol": -3.84}, {"member": "bare wurtzite ZnO(10-10)", "note": "1s of O in HCOOH, bonded to H and C; counted from free HCOOH's O bonded to H and C", "r²SCAN": -2.82, "HSE06": -2.8, "PBEsol": -2.85}], "agreement": {"margin": 0.1, "all methods": {"on_each_member's_sign": {"agree": 3, "disagree": 0}, "on_each_pair's_order": {"agree": 2, "disagree": 0, "too_close_to_tell": 1}}, "HSE06 against r²SCAN": {"on_each_member's_sign": {"agree": 3, "disagree": 0}, "on_each_pair's_order": {"agree": 2, "disagree": 0, "too_close_to_tell": 1}, "mean_difference": -0.0167, "mean_absolute_difference_as_percent_of_the_mean_size": 0.8, "mean_absolute_difference_in_changes_between_members_as_percent_of_their_mean_size": 5.2}, "PBEsol against r²SCAN": {"on_each_member's_sign": {"agree": 3, "disagree": 0}, "on_each_pair's_order": {"agree": 2, "disagree": 0, "too_close_to_tell": 1}, "mean_difference": 0.0233, "mean_absolute_difference_as_percent_of_the_mean_size": 1.2, "mean_absolute_difference_in_changes_between_members_as_percent_of_their_mean_size": 6.9}}}, {"quantity": "shift from the substrate's own line, of a surface atom that the species has changed, in eV", "methods_and_checks": ["Plane-wave PAW DFT in VASP 6.6.1, as the difference of total energies with and without a core hole, corrected on a surface for the hole's periodic images. Each functional takes the same structure, which r²SCAN+rVV10 in our DFT code relaxed, mostly from a learned potential's proposal. Each element's binding energies are tied to one measured line, so the functionals' agreement on their size shows little, and it's their changes between members that test them. The runs have a frozen core, and on our test molecules r²SCAN's 2p shifts of Al, Si, P and S were on average 6 to 7% larger than all-electron PySCF's, by up to 0.6 eV, and some metals' were off by as large a share or more. A small shift whose initial- and final-state parts nearly cancel can be off by a larger one. A member with unlike atoms of an element gives the sort that its note names. Unless the quantity names an element, that atom can be of another element from one member to the next, as the one that binds comes first. Outside metals each face has its own zero, its vacuum level, so a change of binding energy between faces includes that of their potentials, and spectra wouldn't show it as it stands. Members can differ in their site and coverage, and their own records have the known errors."], "members": [{"member": "bare AlN(10-10)", "note": "2p3/2 of surface Al bonded to 3 N, and to O of the species; its sort is unchecked against measurements", "r²SCAN": 0.55, "HSE06": 0.57, "PBEsol": 0.5}, {"member": "bare GaN(10-10)", "note": "2p3/2 of surface Ga bonded to 3 N, and to O of the species; its sort is unchecked against measurements", "r²SCAN": 0.38, "HSE06": 0.42, "PBEsol": 0.34}, {"member": "bare wurtzite ZnO(10-10)", "note": "2p3/2 of surface Zn bonded to 3 O, and to O of the species", "r²SCAN": 0.1, "HSE06": 0.08, "PBEsol": 0.14}], "agreement": {"margin": 0.1, "all methods": {"on_each_member's_sign": {"agree": 2, "disagree": 0, "too_close_to_tell": 1}, "on_each_pair's_order": {"agree": 3, "disagree": 0}}, "HSE06 against r²SCAN": {"on_each_member's_sign": {"agree": 2, "disagree": 0, "too_close_to_tell": 1}, "on_each_pair's_order": {"agree": 3, "disagree": 0}, "mean_difference": 0.0133, "mean_absolute_difference_as_percent_of_the_mean_size": 7.8, "mean_absolute_difference_in_changes_between_members_as_percent_of_their_mean_size": 13.3}, "PBEsol against r²SCAN": {"on_each_member's_sign": {"agree": 2, "disagree": 0, "too_close_to_tell": 1}, "on_each_pair's_order": {"agree": 3, "disagree": 0}, "mean_difference": -0.0167, "mean_absolute_difference_as_percent_of_the_mean_size": 12.6, "mean_absolute_difference_in_changes_between_members_as_percent_of_their_mean_size": 20.0}}}]}